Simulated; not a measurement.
{"material": "amorphous La₉₅Zr₅ oxide", "family": "amorphous high-κ oxides", "design": {"base": "La", "second": "Zr", "second_percent": 5, "third": null, "third_percent": 0, "fourth": null, "fourth_percent": 0, "nitrogen": 0}, "nominal_atomic_percent": {"La": 37.62, "O": 60.4, "Zr": 1.98}, "method": "One cell of this glass, which learned potentials quenched from the melt and DFT then relaxed. One cell's values scatter about the glass's. Springs kept the hot anions from pairing. So fast a quench leaves more disorder than a real glass has, and the composition may really crystallise or unmix. VASP then calculated the cells in r²SCAN+rVV10 at one k-point, without spin. A cell counts as relaxed if no force is over 0.15 eV/Å. A learned potential proposes how the ions follow a strain or a field, and directions in which it slides are pinned. That can leave one cell's modulus a fifth too high. The moduli are Voigt's averages, an upper bound. Neighbours are counted within 1.32 times the cation's usual distance to its three nearest anions, and their means are over the cations. The mean bond length averages each kind of bond's median. The formation energy is from the elements' crystals and molecules, whose runs had their own cutoff and k-meshes, with no correction. The electrons' responses are plain r²SCAN's. The spectrum is of independent electrons on a finer mesh, with the empty bands raised by HSE06's shift. Tauc's line is fitted where α is 30,000 to 200,000 per cm, and no gap is given where it ends well below the cells' lowest transitions. The index is at 633 nm, from ε∞ in a finite field, with that spectrum's dispersion.", "check_against_measurements": {"summary": "Against measurements on dense films and bulk glasses of oxides and oxynitrides, this method's mean error, and its root-mean-square error in a change, were: density 1% low and 5% (45 cases); Young's modulus 18% low and 21% (29 cases); index 1% high and 3% (34 cases); dielectric constant κ 3% low and 37% (76 cases); Tauc gap 13% low and 23% (31 cases, and 1 with no value). Over amorphous materials of all sorts, they were 1% high and 2% for 50 bond lengths, and 1% high and 13% for 53 coordination numbers. No formation energy or thermal conductivity was compared.", "properties": {"density": {"bar": "met", "least_change_taken_as_resolved": "12%"}, "Young's modulus": {"bar": "missed, with an error in a change of 21% (23% among films), against a bar of 11% and 64% for predicting no change", "least_change_taken_as_resolved": "26%"}, "refractive index": {"bar": "missed, with an error in a change of 4.1% among films, against a bar of 3.5% and 19% for predicting no change", "least_change_taken_as_resolved": "7%"}, "dielectric constant κ": {"bar": "missed, with an error in a change of 37% (45% among films), against a bar of 15% and 90% for predicting no change", "least_change_taken_as_resolved": "57%"}, "Tauc gap": {"bar": "missed, with an error in a change of 23%, against a bar of 9% and 39% for predicting no change", "least_change_taken_as_resolved": "26%"}, "mean bond length": {"bar": "missed, with an error in a change of 2.7% among films, against a bar of 2% and 22% for predicting no change", "least_change_taken_as_resolved": "4%"}, "mean coordination number": {"bar": "missed, with an error in a change of 13% (15% among films), against a bar of 10% and 69% for predicting no change", "least_change_taken_as_resolved": "17%"}}}, "known_limit": "In the comparison with measurements, five of nine films with much La or Zr had a calculated κ of 1.6 to 1.8 times the measured one, though two of LaLuO₃ had a third too little. So a rise in κ that comes from adding either may not be real.", "atoms_in_the_cell": {"La": 38, "O": 61, "Zr": 2}, "density_g_per_cm3": 6.146, "youngs_modulus_gpa": 68.718, "mean_coordination": 6.1, "mean_bond_length_angstrom": 2.436, "formation_energy_ev_per_atom": -3.64, "bulk_modulus_gpa": 62.833, "shear_modulus_gpa": 26.075, "failures": [], "structure_from_the_learned_potential": {"cubic_cell_side_angstrom": 12.042, "positions_angstrom": {"La": [[9.837, 8.819, 1.966], [8.628, 2.042, 10.674], [1.149, 2.26, 3.272], [3.966, 8.862, 6.29], [3.144, 3.454, 6.372], [12.016, 0.802, 9.577], [3.583, 1.184, 9.119], [1.884, 0.108, 6.134], [10.352, 9.268, 7.464], [11.499, 3.219, 6.401], [7.43, 9.501, 5.006], [9.659, 0.36, 5.298], [6.97, 0.201, 1.527], [9.505, 5.007, 8.743], [0.757, 9.383, 4.31], [4.977, 9.803, 11.269], [1.111, 10.119, 0.803], [1.929, 6.06, 3.546], [7.554, 6.678, 11.464], [1.3, 4.17, 9.592], [0.781, 6.951, 6.824], [4.826, 3.589, 1.959], [10.608, 0.423, 1.516], [7.045, 8.015, 8.355], [9.54, 6.291, 4.846], [1.503, 9.744, 9.231], [5.262, 0.855, 4.85], [6.675, 11.682, 8.371], [2.84, 1.105, 0.328], [11.254, 7.269, 10.845], [4.255, 9.83, 2.838], [3.104, 6.899, 0.38], [6.248, 6.836, 2.613], [9.179, 10.427, 10.733], [8.559, 3.108, 3.094], [5.683, 3.995, 10.372], [5.925, 5.463, 5.6], [11.12, 4.776, 1.104]], "O": [[7.496, 0.003, 10.694], [11.168, 2.623, 1.985], [8.416, 10.122, 8.47], [1.002, 6.048, 1.273], [6.048, 9.746, 6.98], [3.035, 1.779, 4.633], [1.209, 0.336, 1.842], [4.316, 5.438, 3.503], [4.192, 4.022, 8.59], [1.857, 11.871, 8.365], [2.881, 8.02, 8.248], [4.647, 11.229, 9.506], [1.276, 4.229, 4.913], [11.47, 10.286, 2.592], [10.364, 0.55, 11.21], [10.895, 5.451, 6.823], [11.149, 9.282, 11.948], [7.398, 5.156, 3.921], [0.755, 9.707, 6.626], [5.784, 5.322, 0.659], [4.089, 0.991, 6.977], [11.348, 4.939, 10.591], [8.369, 2.066, 0.896], [10.46, 2.686, 8.582], [2.761, 5.755, 10.457], [2.622, 3.069, 1.723], [8.233, 7.928, 3.415], [9.725, 10.158, 5.409], [6.21, 2.011, 2.964], [11.654, 7.392, 4.523], [5.028, 8.239, 1.149], [3.125, 10.607, 4.8], [5.538, 6.454, 9.875], [4.575, 11.33, 0.96], [2.195, 8.613, 2.378], [7.359, 0.679, 6.266], [8.768, 10.677, 1.113], [11.195, 10.714, 9.095], [10.112, 4.909, 3.126], [9.01, 0.737, 3.238], [1.806, 2.185, 10.496], [5.765, 3.126, 5.833], [8.367, 7.749, 6.478], [2.649, 8.788, 11.315], [6.184, 11.09, 3.567], [4.823, 2.41, 11.778], [9.156, 7.184, 9.642], [2.172, 5.358, 7.663], [11.97, 7.897, 8.783], [7.652, 4.755, 7.176], [1.554, 11.503, 11.058], [7.009, 2.175, 8.742], [5.429, 8.218, 4.345], [8.004, 4.495, 10.523], [5.102, 6.884, 7.183], [1.437, 2.517, 7.582], [9.148, 2.77, 5.597], [9.606, 6.795, 0.569], [11.931, 1.134, 5.222], [2.364, 7.551, 5.181], [7.066, 8.876, 10.734]], "Zr": [[3.813, 6.251, 8.717], [7.454, 2.741, 6.849]]}}, "structure_relaxed_by_dft": {"cubic_cell_side_angstrom": 12.026, "positions_angstrom": {"La": [[9.787, 8.836, 1.993], [8.57, 2.111, 10.704], [1.187, 2.27, 3.266], [3.95, 8.947, 6.309], [3.171, 3.442, 6.383], [11.973, 0.808, 9.544], [3.522, 0.949, 9.172], [1.886, 0.134, 6.118], [10.335, 9.249, 7.432], [11.515, 3.247, 6.377], [7.419, 9.514, 4.98], [9.678, 0.324, 5.282], [6.928, 0.184, 1.47], [9.448, 5.028, 8.739], [0.669, 9.393, 4.343], [4.889, 9.643, 11.232], [1.141, 10.045, 0.808], [1.914, 6.126, 3.534], [7.458, 6.718, 11.489], [1.205, 4.132, 9.619], [0.806, 6.913, 6.824], [4.841, 3.569, 1.983], [10.629, 0.427, 1.516], [7.025, 8.142, 8.375], [9.478, 6.261, 4.881], [1.445, 9.67, 9.234], [5.26, 0.797, 4.844], [6.649, 11.715, 8.367], [2.855, 1.085, 0.337], [11.154, 7.272, 10.86], [4.229, 9.787, 2.827], [3.208, 6.669, 0.316], [6.193, 6.788, 2.694], [9.154, 10.461, 10.723], [8.514, 3.078, 3.131], [5.528, 4.058, 10.339], [5.934, 5.45, 5.801], [11.096, 4.771, 1.144]], "O": [[7.479, 0.077, 10.701], [11.207, 2.628, 1.97], [8.411, 10.193, 8.427], [1.059, 5.971, 1.24], [6.051, 9.856, 6.898], [3.061, 1.789, 4.64], [1.225, 0.335, 1.833], [4.223, 5.473, 3.39], [4.656, 4.456, 8.076], [1.812, 11.791, 8.333], [2.802, 8.003, 8.197], [4.619, 10.987, 9.396], [1.299, 4.248, 4.94], [11.459, 10.293, 2.563], [10.359, 0.61, 11.196], [10.866, 5.449, 6.862], [11.149, 9.301, 11.919], [7.303, 5.109, 3.953], [0.733, 9.69, 6.646], [5.652, 5.313, 0.599], [4.127, 0.995, 7.049], [11.27, 4.932, 10.641], [8.328, 2.137, 0.92], [10.568, 2.767, 8.605], [3.086, 5.323, 10.431], [2.676, 3.016, 1.718], [8.206, 7.896, 3.432], [9.81, 10.088, 5.318], [6.171, 1.932, 2.94], [11.604, 7.385, 4.553], [5.0, 8.162, 1.149], [3.179, 10.688, 4.795], [5.426, 6.741, 9.967], [4.528, 11.243, 0.906], [2.122, 8.625, 2.462], [7.378, 0.655, 6.23], [8.755, 10.686, 1.11], [11.155, 10.716, 9.083], [10.059, 4.876, 3.159], [9.025, 0.723, 3.239], [1.804, 2.153, 10.478], [5.814, 3.073, 5.752], [8.345, 7.759, 6.505], [2.547, 8.558, 11.279], [6.179, 11.038, 3.502], [4.86, 2.378, 11.718], [9.066, 7.191, 9.654], [2.132, 5.301, 7.78], [11.894, 7.837, 8.768], [7.736, 4.738, 7.081], [1.703, 11.428, 11.025], [7.068, 2.184, 8.698], [5.407, 8.251, 4.345], [7.823, 4.558, 10.49], [5.149, 7.073, 7.214], [1.468, 2.469, 7.579], [9.201, 2.728, 5.596], [9.548, 6.832, 0.603], [11.936, 1.128, 5.198], [2.378, 7.573, 5.207], [7.082, 8.963, 10.779]], "Zr": [[3.847, 6.303, 8.674], [7.471, 2.702, 6.794]]}}, "run_times": ["melt and quench on the learned potential PET-MAD-S 1.6 (with VASP's single points, to correct its pressure), 6 runs (101 atoms): 15,364 to 27,440 s each on 4 vCPUs (AMD EPYC).", "r²SCAN+rVV10 relaxation in VASP, 6 runs (101 atoms): 1,217 to 2,106 s each on 16 vCPUs (AMD EPYC, Intel Xeon).", "r²SCAN response to a field in VASP, 4 runs (101 atoms): 2,104 to 6,891 s each on 16 vCPUs (AMD EPYC, Intel Xeon).", "r²SCAN+rVV10 force constants in VASP, 4 runs (101 atoms): 1,582 to 2,297 s each on 16 vCPUs (AMD EPYC, Intel Xeon).", "r²SCAN+rVV10 elastic constants in VASP, 6 runs (101 atoms): 2,239 to 5,949 s each on 16 vCPUs (AMD EPYC, Intel Xeon).", "HSE06 levels in VASP, 4 runs (101 atoms): 410 to 582 s each on 16 vCPUs (Intel Xeon).", "r²SCAN optical spectrum in VASP, 4 runs (101 atoms): 1,378 to 2,998 s each on 16 vCPUs (AMD EPYC, Intel Xeon)."]}